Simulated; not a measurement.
{"material": "amorphous Ge₁₅In₁₃Se₇₂", "nominal_atomic_percent": {"Ge": 15.0, "In": 13.0, "Se": 72.0}, "how_its_cells_were_made": "A learned potential (a NEP) cooled 6 melts of about 100 atoms (starting temperature 1200 K) at 0.7 K/ps, under 0.3 GPa, and another, PET-MAD, annealed them. VASP, in r²SCAN+rVV10 without spin, then relaxed each glass's atoms and volume at 0 K. The melts were cooled under a load, which was chosen to bring six trial glasses near their measured densities. So fast a quench leaves more disorder than a real glass has, and the composition may really crystallise or unmix.", "cell": "Number 3 of 6. One cell's values scatter about the glass's.", "atoms_in_the_cell": {"Ge": 15, "In": 12, "Se": 70}, "structure": {"method": "A learned potential's quench, last relaxed in r²SCAN+rVV10 by our DFT code.", "cubic_cell_side_angstrom": 14.215, "positions_angstrom": {"Ge": [[6.04, 14.14, 1.38], [12.64, 0.89, 10.22], [1.8, 5.93, 4.62], [12.89, 0.03, 2.28], [5.28, 2.46, 7.06], [4.96, 13.47, 8.78], [11.43, 11.01, 3.65], [11.83, 2.94, 12.97], [13.54, 10.97, 0.84], [6.76, 5.51, 12.28], [0.32, 6.99, 7.11], [9.08, 4.34, 6.02], [9.79, 5.68, 11.85], [4.28, 7.41, 2.22], [2.01, 9.62, 0.36]], "In": [[7.97, 12.28, 11.52], [11.98, 8.3, 9.5], [4.16, 4.82, 9.67], [8.94, 9.03, 11.99], [10.15, 7.38, 4.92], [9.28, 10.91, 0.86], [4.36, 10.6, 7.28], [5.51, 4.46, 3.86], [5.83, 9.99, 13.97], [9.55, 10.57, 6.87], [4.5, 14.01, 4.68], [4.88, 2.21, 13.07]], "Se": [[9.66, 9.37, 9.14], [2.51, 0.03, 14.04], [9.39, 12.02, 3.22], [3.61, 11.73, 9.51], [10.36, 1.51, 0.04], [6.65, 10.09, 11.22], [0.3, 5.31, 13.46], [5.53, 4.75, 7.47], [8.56, 5.14, 13.81], [6.63, 2.09, 0.79], [0.53, 7.89, 4.89], [4.01, 2.47, 4.98], [6.52, 0.06, 10.51], [4.13, 6.71, 4.58], [8.1, 8.62, 0.3], [1.26, 11.01, 2.17], [5.36, 5.45, 1.42], [12.34, 6.47, 7.72], [6.09, 3.52, 11.16], [9.77, 13.08, 7.32], [11.31, 3.91, 5.24], [7.33, 9.88, 5.46], [13.72, 1.79, 12.15], [0.19, 2.81, 4.08], [3.48, 10.4, 12.96], [3.79, 1.31, 8.52], [11.83, 9.56, 1.8], [0.31, 4.78, 9.86], [1.45, 8.27, 8.79], [7.12, 12.47, 0.0], [7.42, 1.31, 7.02], [8.77, 2.97, 7.93], [14.03, 9.87, 9.32], [10.26, 11.35, 12.65], [13.04, 12.67, 4.1], [1.53, 4.95, 6.76], [8.0, 6.52, 10.5], [10.15, 12.59, 9.63], [12.4, 4.79, 0.13], [12.76, 2.07, 8.13], [4.51, 7.29, 10.42], [0.02, 9.72, 13.2], [13.94, 13.13, 10.09], [11.21, 1.77, 2.2], [0.84, 0.97, 2.82], [2.54, 2.35, 14.18], [3.79, 13.42, 1.68], [11.23, 7.57, 12.08], [0.39, 6.52, 11.47], [13.84, 12.89, 7.74], [2.12, 3.43, 10.4], [5.99, 12.76, 6.78], [10.24, 0.59, 10.49], [2.67, 10.7, 5.37], [4.79, 6.78, 12.71], [11.48, 5.62, 3.61], [2.17, 7.35, 1.14], [7.96, 3.76, 4.04], [2.26, 13.01, 5.35], [11.62, 9.58, 5.58], [0.33, 0.84, 7.21], [10.82, 3.77, 10.94], [4.99, 9.62, 2.31], [8.93, 6.45, 7.0], [6.24, 8.78, 7.3], [1.01, 4.65, 2.78], [12.7, 13.09, 0.21], [7.99, 8.37, 3.8], [4.61, 14.03, 12.07], [6.77, 13.75, 3.56]]}}, "density": {"method": "The volume that VASP's r²SCAN+rVV10 gave after the learned potential's quench.", "known_error": "It was about 4% under the measured density in 32 chalcogenide glasses and films.", "g_per_cm3": 4.62}, "thermal_conductivity": {"method": "Calculated by the harmonic theory of Allen and Feldman, in r²SCAN+rVV10 without spin, by our plane-wave PAW DFT code. That relaxed the cell's atoms again at its volume, to 0.003 eV/Å, and found its force constants by perturbation theory, at 300 eV and Γ. They were interpolated to 4×4×4 wavevectors, with the long-ranged forces of the Born charges. A mode's diffusivity sums its couplings to the others by the heat flux, and we gave that sum's delta function a Gaussian's standard deviation of 0.39 meV, which is four spacings of the lower half of the modes. The modes have Bose–Einstein statistics, and the structure is frozen at every temperature. Anharmonicity, the long free paths of sound waves, any electrons' heat and a film's interfaces are left out.", "known_error": "It usually reads low, and it failed its check on changes. For about 35 chalcogenide glasses and films at room temperature, it gave a median of about 0.75 of the measured value, and 0.6 to 1.15 for eight in ten. Most bulk selenides read about 0.7, as did Ge₂Sb₂Te₅, the best-measured film, while one laboratory's films and two Te-rich glasses mostly read high. It followed the changes among bulk Ge–Ga–Se glasses, but among like tellurides it did worse than assuming none. Other temperatures are unchecked, and many such glasses soften or crystallise below 600 K.", "at_300_k_w_per_m_k": 0.141, "along_x_y_and_z_at_300_k_w_per_m_k": [0.143, 0.15, 0.131], "by_temperature_w_per_m_k": {"100 K": 0.128, "150 K": 0.135, "200 K": 0.139, "250 K": 0.14, "300 K": 0.141, "400 K": 0.142, "500 K": 0.143, "600 K": 0.143}}, "dielectric_response": {"method": "Perturbation theory in r²SCAN+rVV10 by our DFT code, on one shifted k-point, with the ions' part from the harmonic modes at Γ. One soft mode can dominate that part in a cell.", "known_error": "These weren't checked against measurements, and defect levels in a quenched cell's gap can inflate them. In 99 chalcogenide cells the electronic constant was a median 6% above that of a method in VASP, and the static one 9%.", "electronic_dielectric_constant": 6.96, "static_dielectric_constant": 10.8, "mean_born_charges_e": {"Ge": 2.48, "In": 2.82, "Se": -1.02}}, "run_times": ["r²SCAN+rVV10 relaxation, perturbation theory with a field and Allen–Feldman sums in our DFT code (97 atoms): 1,041 s on 16 vCPUs (AMD EPYC)."]}